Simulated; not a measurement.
{"formula": "BaSrMg", "space_group": "I4mm", "property": "electric field gradients and quadrupole couplings", "method": {"name": "r²SCAN", "program": "dft", "known_error": "In our tests on 74 crystals, 83 quadrupole couplings of various elements lay typically 10% from the measured ones, and within 25% four times in five, though small ones can be far off."}, "notes": ["The gradients are for atoms at rest. Vzz is the tensor's principal value of largest size. A coupling is the size of eQVzz/h, for the isotope's tabulated quadrupole moment Q (Stone, IAEA, INDC(NDS)-0833, 2021)."], "caution": "Some of these results are doubtful; see the notes after them.", "structure": {"cell": {"a": 4.304, "c": 15.171}, "sites": [["Ba", "2a", 0, 0, 0], ["Sr", "2a", 0, 0, 0.2775], ["Mg", "2a", 0, 0, 0.6476]], "relaxed_in": "r²SCAN", "starting_structure": "a calculated one from the Alexandria database"}, "values": {"sites": {"Ba": {"Vzz_1e21_V_per_m2": -3.25, "asymmetry": 0.0, "isotope": "137Ba", "quadrupole_coupling_size_MHz": 18.5, "highest_NQR_line_MHz": 9.26}, "Sr": {"Vzz_1e21_V_per_m2": 1.14, "asymmetry": 0.0, "isotope": "87Sr", "quadrupole_coupling_size_MHz": 8.38, "highest_NQR_line_MHz": 1.4}, "Mg": {"Vzz_1e21_V_per_m2": 0.2, "asymmetry": 0.0, "Vzz_axis": "along c", "isotope": "25Mg", "quadrupole_coupling_size_MHz": 0.981, "highest_NQR_line_MHz": 0.294}}}, "ground_state": {"method": "r²SCAN", "program": "dft", "energy_above_hull_meV_per_atom": 32, "magnetic_order": "none"}, "notes_on_the_results": {"notes": ["At Ba and Sr, a coarser mesh of k-points may change the gradient by up to a quarter, or by 0.04 × 10²¹ V/m² where it is small."]}, "run_times": {"this_property": ["r²SCAN single point with electric field gradients (3 atoms, 8,000 k-points): 17 s on 16 vCPUs (AMD EPYC).", "r²SCAN single point with electric field gradients (3 atoms, 3,087 k-points): 25 s on 4 vCPUs (AMD EPYC).", "Together these used 6.2 vCPU-minutes."]}}